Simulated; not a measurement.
{"formula": "BaNbO2N", "space_group": "P4mm", "property": "Pockels effect", "method": {"name": "r²SCAN perturbation theory for χ⁽²⁾, the Raman tensors, the Born charges and the vibrations at Γ, in a clamped cell at 0 K and at low optical frequency", "program": "The DFT code, with our own scripts for combining those by Veithen, Gonze and Ghosez's formula", "known_error": "In our tests on ten bulk crystals with gaps over 1.5 eV in r²SCAN, a main entry was typically 16% from the measured one and 0.6 to 1.3 times it, but three or four times off against films of AlN and GaN, and other entries were rougher."}, "notes": ["r is in Voigt's notation, with x, y and z along a, b and c. Symmetry gives the entries that aren't listed, and all change sign in the inverted crystal.", "Each largest value is over all polarisations of the light and directions of the field. The field's sense, which isn't given, is the one that makes r positive, and its parts' signs follow that.", "A field E changes the refractive index n by −n³rE/2.", "The remaining notes are on the crystal's structure and ground state.", "The gap in r²SCAN is typically 20 to 30% too narrow, by our tests."], "structure": {"cell": {"a": 4.051, "c": 4.468}, "sites": [["Ba", "1a", 0, 0, 0], ["Nb", "1b", 0.5, 0.5, 0.4876], ["O", "2c", 0.5, 0, 0.5597], ["N", "1b", 0.5, 0.5, 0.0855]], "relaxed_in": "r²SCAN", "starting_structure": "a calculated one from the Open Quantum Materials Database"}, "values": {"largest_r_pm_per_V": 18.8, "largest_n3r_pm_per_V": 236, "largest_n3r_over_the_permittivity_along_the_field_pm_per_V": 7.63, "of_the_largest_r": {"light_polarised": "at θ = 45° from z, at any φ", "field": "at θ = 72° from z and at the light's φ", "electrons_part_pm_per_V": 2.6, "ions_part_pm_per_V": 16.2, "clamped_permittivity_along_the_field": 43.2, "vibrations_that_give_most": [{"frequency_cm-1": 187, "part_pm_per_V": 10.4, "kinetic_energy": "64% on O and 35% on Nb"}, {"frequency_cm-1": 311, "part_pm_per_V": 3.28, "kinetic_energy": "80% on N and 16% on O"}]}, "of_the_largest_n3r_over_the_permittivity": {"light_polarised": "at θ = 47° from z, at any φ", "field": "at θ = 24° from z and at the light's φ", "refractive_index": 2.32, "r_pm_per_V": 12.6, "electrons_part_pm_per_V": 2.69, "ions_part_pm_per_V": 9.91, "clamped_permittivity_along_the_field": 20.6, "vibrations_that_give_most": [{"frequency_cm-1": 187, "part_pm_per_V": 4.5, "kinetic_energy": "64% on O and 35% on Nb"}, {"frequency_cm-1": 807, "part_pm_per_V": 1.92, "kinetic_energy": "89% on N"}]}, "r_pm_per_V": {"r51": -18.0, "r13": -6.46, "r33": -4.88}, "electrons_parts_pm_per_V": {"r51": -2.1, "r13": -2.17, "r33": -1.82}, "ions_parts_pm_per_V": {"r51": -15.9, "r13": -4.29, "r33": -3.07}, "refractive_indices_for_light_polarised": {"across c": 2.302, "along c": 2.341}}, "ground_state": {"method": "r²SCAN", "program": "dft", "energy_above_hull_meV_per_atom": 25, "magnetic_order": "none"}, "notes_on_the_results": {"notes": ["The electrons' response keeps r²SCAN's own gap, which is about 1.8 eV on its k-mesh, though a mesh can miss the band edges. The cell is clamped, as above its acoustic resonances, so the part that a piezoelectric strain adds is left out.", "The product n³r is largest for about the same light and field as r.", "The remaining notes are on the crystal's structure and ground state.", "The crystal lies 25 meV per atom above another structure of this formula, one from our own calculations in space group Pmc2_1."]}, "run_times": {"this_property": ["r²SCAN DFPT Raman tensors and χ⁽²⁾ with their ground state (5 atoms, 180 k-points, 900-point k-mesh for the density and further k-points of its own for the field's response): 57 s on 16 vCPUs (Intel Xeon).", "r²SCAN DFPT Γ-point phonons, permittivity and Born charges with their ground state (5 atoms, 192 k-points, further k-points of its own for the field's response): 41 s on 4 vCPUs (AMD EPYC).", "Together these used 18 vCPU-minutes."]}}